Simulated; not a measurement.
{"step": "Ru(acac)2* + O* → Ru(CH3C(O)CHC(CH2)O)(acac)* + OH*", "abbreviations": {"acac": "acetylacetonate, C5H7O2"}, "face": "Ru(0001)", "about": "Part of a network of reactions for the thermal atomic layer deposition of Ru on itself. The slab was cut from the crystal at rev-vdW-DF2's lattice (a = 2.711, c = 4.276 Å), and is 6.4 Å thick, with its lowest 50% of atoms held. In rev-vdW-DF2's tests of this slab with Cl, CO and an adatom, a finer k-mesh than the energies' moved an energy of adsorption by up to 0.01 eV (0.5%), a wider cell (where the site was the same) by 0.01 eV (0.6%), and more held layers by 0.07 eV (3.3%), where the percentages are of those energies' mean size.", "method": "Plane-wave PAW DFT in our DFT code. rev-vdW-DF2 made the structures and vibrations, from starts that learned potentials proposed, and r²SCAN+rVV10, optB88-vdW and RPBE are single points on those structures. optB88-vdW is close kin to rev-vdW-DF2, so their agreement shows little, and RPBE has no dispersion, so it binds large fragments too weakly. A star marks what is adsorbed. Each fragment is alone in its cell on a clean face, where a film that grows is crowded and rough. Energies are electronic, with no zero-point energy unless they say so. The slab is Ru100, with its lowest 50 atoms held, in a cell of 1.59 nm² by 25 Å, with a dipole correction. Its k-mesh is 2×2 shifted for structures and 3×3 shifted for energies, which are extrapolated from a Gaussian smearing of 0.2 eV. Each energy had a search for lower electronic states. rev-vdW-DF2's also tested for a magnet, and the other methods have spin only where it found one. Wavenumbers are with the slab held still, so by the reduced mass the stretch of a bond to one of its atoms is too low, by up to about half where that atom is much the lighter. Reactants and products are each at their lowest found, and apart, from runs that aren't among those timed here. Atoms count as bonded within 1.22 times the sum of their covalent radii plus 0.1 Å, and hollows of different stacking aren't told apart.", "search": "The learned potential PET-MAD began 18 scans and 40 guesses with the bonds half made, and refined the lowest, which it also tried at 24 other places. Another learned potential climbed from 32 copies of the lowest tops. DFT tried 4 of the lowest paths, and a lower one may exist. Moves between sites and conformers are taken to be faster than the step. One calculator jumped between all these structures, which is the likely cause of any warning on its trajectory's energy.", "known_errors": ["Against 15 barriers of small molecules on Ru, Rh, Ir and NiAl, derived from measurements (three are those of functionals that match molecular beams, one of them RPBE), the mean absolute error was 0.41 eV (46% of the mean size) in rev-vdW-DF2, 0.50 (55%) in r²SCAN+rVV10, 0.35 (39%) in optB88-vdW and 0.16 (18%) in RPBE. On average rev-vdW-DF2 put the 7 from the gas 0.56 eV (77%) too low, the 5 splittings on the surface 0.29 eV (31%) too low and the 3 recombinations 0.28 eV (22%) too high. In rev-vdW-DF2, 29 differences between them of over 0.2 eV (0.87 on average) were 58% off, and 86% had the right sign. So rev-vdW-DF2 missed our pass mark (0.2 eV and 25%, with differences under 50% off and 85% right in sign). RPBE met it. Trends between faces are barely tested. No measured case had a halogen, a precursor or a large ligand, or was on Mo or a silicide.", "In all 26 whole reactions that were checked against tabulated enthalpies (of metal halides, carbonyls and RuO₄), all four methods put the way from the gaseous precursor to the film too far uphill, by a mean 1.6 to 1.9 eV a molecule (47% to 57% of the mean size). Their spread doesn't show this error, and how it's shared among the steps is unknown.", "A random 162 steps were searched again on PET-MAD alone, about three times as hard and from another seed. In rev-vdW-DF2 its top was over 0.1 eV lower (about 14% of a typical barrier) in 24, and that much higher in 11. Only 10 of the lower ones were converged saddles that lead to the products, and those were at most 0.5 eV lower.", "As a test of the program alone, VASP made r²SCAN+rVV10 single points on the same structures for 1099 steps of smaller fragments without spin. Its barriers differed from our DFT code's by a mean 0.004 eV (0.6% of their mean size), and by at most 0.03."], "outcome": "The top is a saddle that was converged on DFT's forces, with a negative curvature along its mode. DFT relaxations from its two sides gave the structures before and after it. Those could stop at 0.05 eV/Å, so either may be a shelf and no true minimum.", "top_above_the_reactants_eV": {"rev-vdW-DF2": 1.21, "r²SCAN+rVV10": 1.26, "optB88-vdW": 1.22, "RPBE": 1.03, "range": "0.23 eV, 19% of their mean size (0.05 eV without RPBE)"}, "reaction_energy_eV": {"rev-vdW-DF2": 0.06, "r²SCAN+rVV10": 0.0, "optB88-vdW": 0.09, "RPBE": 0.12, "range": "0.12 eV, of values near zero (0.09 eV without RPBE)", "signs": "too near zero to tell"}, "rates": {"about": "By transition-state theory, at kT/h over the highest in free energy of the top and the two sides, with no tunnelling, diffusion or count of equivalent paths. Where two fragments meet, a constant is per site, and is to be multiplied by both coverages. The adsorbate's atoms vibrate harmonically on a rigid slab, with imaginary modes and those under 50 cm⁻¹ raised to that, which understates the entropy of what is loosely bound.", "°C": [200, 300, 400], "forward": {"rev-vdW-DF2_zero_point_change_to_the_top_eV": -0.18, "rev-vdW-DF2_prefactor_over_the_top_at_300_°C_per_s": "9.6e+13", "log10_rate_constant_per_s": {"rev-vdW-DF2": [2.9, 4.9, 6.3], "r²SCAN+rVV10": [2.3, 4.4, 5.9], "optB88-vdW": [2.8, 4.8, 6.3], "RPBE": [4.8, 6.5, 7.7], "range": [2.5, 2.1, 1.8], "range_without_RPBE": [0.6, 0.5, 0.4]}}, "backward": {"rev-vdW-DF2_zero_point_change_to_the_top_eV": -0.14, "rev-vdW-DF2_prefactor_over_the_top_at_300_°C_per_s": "2.1e+13", "log10_rate_constant_per_s": {"rev-vdW-DF2": [2.5, 4.4, 5.8], "r²SCAN+rVV10": [1.3, 3.4, 4.9], "optB88-vdW": [2.7, 4.6, 5.9], "RPBE": [5.0, 6.5, 7.5], "range": [3.7, 3.1, 2.6], "range_without_RPBE": [1.4, 1.2, 1.0]}}}, "in_rev-vdW-DF2": {"apart": {"Ru(acac)2*": "Ru to 3 Ru; C to 1 Ru (×6); O to 1 Ru (×4)", "O*": "O to 3 Ru", "Ru(CH3C(O)CHC(CH2)O)(acac)*": "Ru to 3 Ru; C to 1 Ru (×4); O to 1 Ru (×3); C to 2 Ru", "OH*": "O to 3 Ru"}, "along_the_path": {"before": {"eV_against_the_top_on_the_structures_mesh": -0.69, "parting_C2–H3_Å": 1.17, "forming_H3–O30_Å": 2.33, "bonded": "Ru to 3 Ru; C to 1 Ru (×5); H to 1 Ru; O to 1 Ru (×3); O to 3 Ru"}, "top": {"eV_against_the_top_on_the_structures_mesh": 0.0, "parting_C2–H3_Å": 1.47, "forming_H3–O30_Å": 1.36, "bonded": "Ru to 2 Ru; C to 1 Ru (×5); O to 1 Ru (×3); O to 2 Ru"}, "after": {"eV_against_the_top_on_the_structures_mesh": -1.06, "parting_C2–H3_Å": 3.3, "forming_H3–O30_Å": 0.97, "bonded": "Ru to 3 Ru; C to 1 Ru (×4); O to 1 Ru (×3); C to 2 Ru; O to 3 Ru"}}, "at_the_top": {"bonds_to_the_slab_Å": {"Ru1–Ru(s)": [2.48, 2.69], "C2–Ru(s)": [2.29], "C6–Ru(s)": [2.31], "O7–Ru(s)": [2.11], "C8–Ru(s)": [2.25], "O15–Ru(s)": [2.27], "C20–Ru(s)": [2.27], "O21–Ru(s)": [2.22], "C22–Ru(s)": [2.29], "O30–Ru(s)": [2.06, 2.08]}, "own_bonds_Å": {"C2–C6": 1.46, "Ru1–O7": 2.06, "C6–O7": 1.37, "C6–C8": 1.46, "C8–C10": 1.42, "C10–C11": 1.5, "Ru1–O15": 2.08, "C10–O15": 1.33, "C16–C20": 1.51, "Ru1–O21": 2.04, "C20–O21": 1.37, "C20–C22": 1.45, "C22–C24": 1.44, "C24–C25": 1.5, "Ru1–O29": 2.0, "C24–O29": 1.28}, "bader_charge_e": -1.61, "bader_charges_e": {"Ru1": 0.94, "C2": -0.2, "C6": 0.45, "O7": -1.03, "C8": -0.12, "C10": 0.6, "C11": 0.01, "O15": -1.08, "C16": 0.01, "C20": 0.46, "O21": -1.02, "C22": -0.13, "C24": 0.73, "C25": 0.01, "O29": -1.08, "O30": -0.94}, "work_function_eV": {"clean": 5.29, "with_it": 4.15}, "d_band_centre_of_the_bonded_atoms_when_clean_eV": -1.46, "largest_move_of_a_slab_atom_Å": 0.16, "wavenumbers_cm-1": "1469i 46 68 76 106 107 118 144 160 167 170 190 200 205 213 230 252 256 260 271 282 287 293 310 318 339 366 391 409 430 437 448 460 495 531 551 558 598 618 646 658 766 800 801 841 845 883 895 926 961 981 984 987 997 1005 1089 1109 1125 1197 1201 1236 1253 1274 1308 1344 1345 1347 1367 1372 1392 1396 1412 1417 1427 1433 1438 1446 2749 2898 2913 2916 2947 2968 2991 3023 3030 3038 3042 3049 3053", "structure_Å": "Ru1 0.00 0.00 2.14; C2 2.03 -3.87 2.44; H3 2.12 -5.12 1.66; H4 2.94 -4.11 3.00; H5 1.12 -4.24 2.92; C6 1.93 -2.46 2.07; O7 0.65 -1.95 2.01; C8 3.06 -1.56 2.25; H9 3.95 -2.04 2.67; C10 3.03 -0.15 2.40; C11 4.21 0.54 3.04; H12 5.12 -0.07 3.00; H13 4.41 1.52 2.58; H14 3.95 0.74 4.10; O15 1.97 0.65 2.27; C16 -4.18 -0.69 2.79; H17 -3.93 -1.00 3.82; H18 -5.08 -0.06 2.81; H19 -4.41 -1.64 2.25; C20 -3.00 0.04 2.19; O21 -1.89 -0.76 2.16; C22 -2.93 1.47 2.36; H23 -3.88 1.94 2.65; C24 -1.79 2.23 2.80; C25 -2.01 3.57 3.45; H26 -2.91 4.07 3.05; H27 -1.13 4.21 3.31; H28 -2.16 3.42 4.53; O29 -0.59 1.78 2.85; O30 2.16 -6.47 1.54; Ru(s) 0.73 -1.41 -0.03; Ru(s) -0.53 1.02 -0.06; Ru(s) 2.15 -3.74 0.16; Ru(s) 3.52 -1.36 0.06; Ru(s) 2.14 1.01 0.04; Ru(s) -3.28 1.00 0.15; Ru(s) -1.95 -1.37 0.03; Ru(s) 0.79 -6.10 0.01; Ru(s) 3.49 -6.10 0.01"}}, "notes": ["Whatever has over nine atoms other than H is in a wider cell than the rest. Each energy is taken against its own cell's clean slab."], "run_times": ["a search for a fragment's poses with the learned potential PET-MAD (129 atoms): 462 s on 16 vCPUs (AMD EPYC).", "a search for a step's saddles with the learned potential PET-MAD (130 atoms): 964 s on 16 vCPUs (AMD EPYC).", "rev-vdW-DF2 search for a saddle and its ends in our DFT code, with the learned potential PET-MAD choosing the steps, 2 runs (130 atoms): 2,242 to 2,828 s each on 16 vCPUs (AMD EPYC).", "rev-vdW-DF2 relaxation of a slab in our DFT code (100 atoms): 82 s on 16 vCPUs (AMD EPYC).", "rev-vdW-DF2 single point on a slab in our DFT code, with a search for lower electronic states, 3 runs (100 to 130 atoms): 47 to 1,549 s each on 16 vCPUs (AMD EPYC).", "r²SCAN+rVV10 single point on a slab in our DFT code, with a search for lower electronic states, 2 runs (100 to 130 atoms): 266 to 480 s each on 16 vCPUs (AMD EPYC).", "optB88-vdW single point on a slab in our DFT code, with a search for lower electronic states, 2 runs (100 to 130 atoms): 78 to 155 s each on 16 vCPUs (AMD EPYC).", "RPBE single point on a slab in our DFT code, with a search for lower electronic states, 2 runs (100 to 130 atoms): 54 to 121 s each on 16 vCPUs (AMD EPYC).", "searches for saddles and their ends with a learned potential, and not DFT (130 atoms): 19 s on one shared H100.", "rev-vdW-DF2 force constants of an adsorbate by finite differences in our DFT code, 5 runs (130 atoms): 1,436 to 1,786 s each on 16 vCPUs (AMD EPYC)."]}